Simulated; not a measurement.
{"formula": "Mo2IrPd", "space_group": "Pmm2", "property": "orbital make-up of the electronic states", "method": {"name": "r²SCAN, with Löwdin's projections of the states", "program": "our DFT code", "known_error": "In our tests on 61 crystals, our DFT code and VASP agreed within 0.05 eV on a centre and 1 point on a share nine times in ten, but another choice of orbitals often changes a share by 10 to 60% of itself, and typically moves a centre by 0.1 eV, or by 0.3 for an early metal's d and 0.7 for a metal's p."}, "notes": ["Our DFT code projects the states on free atoms' orbitals, made orthogonal by Löwdin's method, and our own script averages over energy, so counts and shares are approximate.", "A shell's centre is the mean energy of the middle 80% of its filled states, over all its element's atoms, and its marks are the means around their 10% and 90% points. Its count includes its share of the bonds, so a formally empty shell has one too.", "Energies are from the Fermi level, and states are counted down to −12 eV, or −17 for Mo 4d. A shell may have gaps between its marks, so its centre is a mean and needn't be a level. Weight in a distant band can pull a mark far out, and the centre too.", "Densities of states are of both spins, and are converged to about 5%, except beside narrow peaks and in dips. Those at the Fermi level are averaged over about 0.1 eV, so beside a steep edge they take in its tail.", "The rest of the states lies in shells that aren't named, such as most elements' outer s, or in no orbital, as between the atoms. Most metals' empty p shells aren't projected on, so their neighbours' counts and shares take in part of that weight.", "These states are calculated without spin–orbit coupling, which would split Ir 5d."], "structure": {"cell": {"a": 2.747, "b": 4.435, "c": 4.864}, "sites": [["Mo", "1a", 0, 0, 0], ["Mo", "1b", 0, 0.5, 0.3355], ["Ir", "1c", 0.5, 0, 0.5], ["Pd", "1d", 0.5, 0.5, 0.8374]], "relaxed_in": "r²SCAN", "starting_structure": "a calculated one from the Open Quantum Materials Database"}, "values": {"filled_shells": {"Mo 4d": {"electrons_per_atom": 5.2, "centre_eV": -2.66, "lower_mark_eV": -5.6, "upper_mark_eV": -0.6}, "Ir 5d": {"electrons_per_atom": 7.8, "centre_eV": -3.43, "lower_mark_eV": -5.6, "upper_mark_eV": -1.1}, "Pd 4d": {"electrons_per_atom": 9.1, "centre_eV": -4.07, "lower_mark_eV": -5.7, "upper_mark_eV": -1.8}}, "states_at_the_fermi_level_per_eV_per_atom": 0.63, "mean_states_per_eV_per_atom_in_ranges_from_the_fermi_level": {"−1.5 to 0 eV": 0.99, "−0.3 to 0 eV": 0.63, "0 to 0.3 eV": 0.71, "0 to 1.5 eV": 0.65}, "shares_at_the_fermi_level_percent": {"Mo 4d": 59, "Pd 4d": 15, "Ir 5d": 15, "the rest": 11}, "states_at_the_fermi_level_per_eV_per_atom_of_its_element": {"Mo 4d": 0.75, "Ir 5d": 0.37, "Pd 4d": 0.38}}, "ground_state": {"method": "r²SCAN", "program": "our DFT code", "energy_above_hull_meV_per_atom": 41, "magnetic_order": "none"}, "notes_on_the_results": {"notes": ["Within 1.5 eV of the Fermi level the density of states, per eV and atom and averaged over about 0.1 eV, is highest (1.21) at −0.70 eV. Within 1.5 eV of the Fermi level it is lowest (0.42) at +0.80 eV."]}, "run_times": {"this_property": ["Our DFT code, r²SCAN single point with density of states (4 atoms, 728 k-points, 5,040-point k-mesh for the density of states): 64 s on 4 vCPUs (AMD EPYC)."]}}